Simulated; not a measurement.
{"material": "amorphous Sn₀.₆Si₀.₄O₂ on 4H-SiC", "family": "amorphous insulators on GaN and silicon carbide", "design": {"channel": "4H-SiC", "host": "Sn", "guest": "Si", "share": 0.4, "nitrogen": 0}, "what": "one cell of amorphous Sn₀.₆Si₀.₄O₂", "formula": "Sn22O74Si15", "method": "Quenched from the melt with the learned potential PET-MAD, which also gave the vibrations, and relaxed with its cell in r²SCAN (our DFT code). The gap with vibrations is from one snapshot, so its difference from the gap at rest is noisy. A gap is at Γ. It passes over one filled level for every 20 anions, and up to as many empty ones that are spread over fewer than ten atoms. The optical permittivity is from r²SCAN in VASP.", "check_against_measurements": {"summary": "Barriers for holes were compared with 18 photoemission values from three groups, mostly of simple oxides on GaN. A change of insulator within one group's values was 0.63 eV off, against 1.03 eV for predicting no change, but among the metal oxides alone it was hardly better than predicting no change. Barriers for electrons failed the same check (1.6 eV off, no better than no change), and oxynitrides, the interface's own dipole and the other properties are unchecked.", "properties": {"barrier for holes": {"bar": "missed, with an error in a change of 0.63 eV, where 0.5 was allowed and predicting no change gives 1.03", "least_change_taken_as_resolved": "0.65 eV"}}, "failed": {"barrier for electrons": "an error in a change of 1.63 eV, against a bar of 0.50 and 1.60 for predicting no change"}}, "known_limit": "Against 12 measured cases on GaN and SiC, ten of this method's conduction edges were within about 0.8 eV, as often high as low. MgO's was about 3 eV too low, and that of an oxide of Al and Ti 1.5 eV too high. So a change in the barrier for electrons between insulators was no better than predicting none.", "caveats": ["By our own rule, a cell is partly crystallised if its cations' strongest Bragg peak is over half a perfect crystal's. Glassy ones have 0.15 to 0.4 of it, and some lie between.", "The hybrid's gaps of these glasses can miss those of real films by about 2 eV either way. Silica's is 9.9 eV against a measured 8.9 (Afanas'ev and Stesmans, 2000), and MgO's barriers on GaN are 2.3 eV for holes and 0.1 for electrons, against a measured 1.2 and 2.8 (Supardan and colleagues, 2019)."], "quench_ps": 14.7, "partly_crystallised": false, "density_g_cm3": 4.229, "optical_permittivity_zz": 2.941, "gap_ev": {"r2scan": 2.323, "hse06": 3.39, "dielectric_dependent_pbe0": 5.015, "dielectric_dependent_pbe0_with_vibrations": 4.769}, "cations": {"Si": {"anions_around": 4.133, "median_bond_angstrom": 1.629}, "Sn": {"anions_around": 5.364, "median_bond_angstrom": 2.042}}, "largest_force_left_ev_angstrom": 0.031, "structure_from_learned_potential": {"lattice_angstrom": [[11.885, 0.0, 0.0], [0.0, 11.885, 0.0], [0.0, 0.0, 11.885]], "sites_fractional": [["O", 0.518, 0.9759, 0.6603], ["O", 0.1686, 0.6207, 0.1796], ["O", 0.7895, 0.77, 0.1147], ["Sn", 0.103, 0.3478, 0.9624], ["O", 0.3859, 0.9717, 0.1368], ["Sn", 0.2061, 0.5675, 0.7585], ["Sn", 0.7539, 0.456, 0.7277], ["O", 0.2545, 0.3498, 0.8677], ["O", 0.646, 0.446, 0.8639], ["O", 0.0444, 0.5674, 0.6858], ["O", 0.6515, 0.3625, 0.6291], ["O", 0.5691, 0.2489, 0.8077], ["O", 0.8292, 0.3118, 0.813], ["O", 0.0835, 0.7394, 0.3474], ["O", 0.3722, 0.4636, 0.4743], ["Sn", 0.7353, 0.5089, 0.2671], ["Si", 0.5971, 0.3283, 0.9193], ["Sn", 0.2031, 0.2487, 0.7294], ["O", 0.7856, 0.5849, 0.4313], ["Sn", 0.4134, 0.005, 0.7861], ["O", 0.9585, 0.3668, 0.0358], ["Si", 0.3959, 0.1846, 0.5208], ["Si", 0.753, 0.8787, 0.1936], ["Sn", 0.8141, 0.4112, 0.9761], ["O", 0.4366, 0.3882, 0.6911], ["O", 0.3069, 0.277, 0.5702], ["O", 0.3931, 0.6777, 0.3391], ["O", 0.5155, 0.1993, 0.5958], ["Sn", 0.5161, 0.8924, 0.0403], ["O", 0.0378, 0.7964, 0.1373], ["O", 0.8584, 0.3873, 0.2442], ["O", 0.9575, 0.0445, 0.7202], ["Si", 0.3918, 0.6799, 0.9678], ["O", 0.1589, 0.2223, 0.0566], ["O", 0.2469, 0.1705, 0.2561], ["O", 0.7865, 0.9622, 0.5226], ["Sn", 0.0322, 0.4332, 0.5739], ["O", 0.108, 0.0338, 0.1609], ["Si", 0.3378, 0.4252, 0.5988], ["O", 0.384, 0.7842, 0.559], ["O", 0.2134, 0.4402, 0.0669], ["Si", 0.5432, 0.3034, 0.685], ["O", 0.644, 0.9316, 0.1326], ["O", 0.8508, 0.524, 0.8486], ["O", 0.4809, 0.3414, 0.9883], ["Sn", 0.9673, 0.9238, 0.8296], ["Sn", 0.4105, 0.6319, 0.497], ["Si", 0.1339, 0.1658, 0.1764], ["Si", 0.8574, 0.6525, 0.1062], ["O", 0.6958, 0.2961, 0.0077], ["O", 0.1016, 0.5102, 0.8837], ["O", 0.4178, 0.5791, 0.0623], ["Sn", 0.6748, 0.0783, 0.5364], ["O", 0.6987, 0.1895, 0.4075], ["Sn", 0.7972, 0.3106, 0.482], ["Sn", 0.5802, 0.2806, 0.3111], ["O", 0.6785, 0.7676, 0.5177], ["O", 0.2824, 0.7626, 0.9818], ["O", 0.2372, 0.8263, 0.2212], ["O", 0.5001, 0.0089, 0.924], ["O", 0.4987, 0.7562, 0.9372], ["O", 0.5674, 0.5805, 0.5093], ["O", 0.2052, 0.4163, 0.6598], ["O", 0.4361, 0.216, 0.3929], ["Sn", 0.9798, 0.6318, 0.8441], ["Si", 0.2141, 0.8226, 0.8774], ["O", 0.5322, 0.1657, 0.2019], ["O", 0.0934, 0.4263, 0.2556], ["O", 0.3022, 0.8827, 0.7947], ["O", 0.6834, 0.3961, 0.3921], ["O", 0.0246, 0.2236, 0.2388], ["Sn", 0.4669, 0.5698, 0.2322], ["O", 0.9479, 0.6486, 0.008], ["Si", 0.2003, 0.4906, 0.1982], ["Sn", 0.9502, 0.6562, 0.3964], ["O", 0.3873, 0.937, 0.3386], ["O", 0.9176, 0.775, 0.7864], ["O", 0.9589, 0.3308, 0.4223], ["O", 0.5657, 0.4214, 0.22], ["O", 0.0666, 0.2354, 0.8342], ["O", 0.9011, 0.985, 0.9653], ["O", 0.0551, 0.2672, 0.6254], ["Sn", 0.3935, 0.0972, 0.2572], ["O", 0.1132, 0.9052, 0.9165], ["O", 0.7713, 0.5401, 0.0856], ["Si", 0.9833, 0.3462, 0.2826], ["O", 0.0524, 0.5396, 0.4535], ["Sn", 0.3538, 0.4382, 0.9741], ["O", 0.3407, 0.0628, 0.5261], ["O", 0.3467, 0.5805, 0.8738], ["O", 0.3258, 0.4711, 0.2441], ["O", 0.8557, 0.9672, 0.199], ["O", 0.3292, 0.5702, 0.6419], ["Sn", 0.9856, 0.9475, 0.1016], ["Si", 0.3652, 0.8586, 0.2247], ["Sn", 0.9255, 0.206, 0.7281], ["Si", 0.6909, 0.6316, 0.5277], ["O", 0.7968, 0.1843, 0.6039], ["Si", 0.7736, 0.845, 0.4556], ["O", 0.7323, 0.8476, 0.325], ["O", 0.7376, 0.6006, 0.6512], ["O", 0.4527, 0.7781, 0.1583], ["O", 0.6217, 0.6298, 0.2533], ["O", 0.8956, 0.789, 0.4726], ["O", 0.3168, 0.1366, 0.7631], ["Si", 0.13, 0.7444, 0.2221], ["O", 0.8682, 0.4047, 0.6061], ["O", 0.5643, 0.0083, 0.4378], ["Sn", 0.4418, 0.9267, 0.5105], ["O", 0.8876, 0.6184, 0.2389], ["O", 0.1498, 0.7197, 0.8097]]}, "structure_after_r2scan": {"lattice_angstrom": [[11.574, 0.282, -0.063], [0.282, 11.848, 0.114], [-0.063, 0.114, 12.084]], "sites_fractional": [["O", 0.5223, 0.9651, 0.668], ["O", 0.1605, 0.6262, 0.1671], ["O", 0.79, 0.7705, 0.1151], ["Sn", 0.106, 0.3419, 0.9643], ["O", 0.3856, 0.9508, 0.1541], ["Sn", 0.2023, 0.5715, 0.7577], ["Sn", 0.75, 0.4636, 0.7269], ["O", 0.2588, 0.3414, 0.8721], ["O", 0.6388, 0.4447, 0.8605], ["O", 0.0353, 0.5714, 0.691], ["O", 0.6541, 0.3672, 0.6269], ["O", 0.5815, 0.2437, 0.8015], ["O", 0.8332, 0.3208, 0.8075], ["O", 0.0542, 0.7476, 0.3233], ["O", 0.3646, 0.4746, 0.4734], ["Sn", 0.7295, 0.5052, 0.2653], ["Si", 0.6025, 0.3209, 0.9124], ["Sn", 0.2086, 0.2516, 0.7316], ["O", 0.7825, 0.5834, 0.4329], ["Sn", 0.4176, 0.9933, 0.7904], ["O", 0.9588, 0.3701, 0.0343], ["Si", 0.4029, 0.1901, 0.5147], ["Si", 0.7519, 0.8735, 0.1988], ["Sn", 0.8094, 0.4175, 0.974], ["O", 0.4377, 0.3871, 0.6887], ["O", 0.3109, 0.2839, 0.5652], ["O", 0.3842, 0.6973, 0.3376], ["O", 0.5268, 0.199, 0.5914], ["Sn", 0.5046, 0.8774, 0.0511], ["O", 0.0394, 0.8099, 0.1111], ["O", 0.8537, 0.3808, 0.2432], ["O", 0.9522, 0.0461, 0.7212], ["Si", 0.3948, 0.6713, 0.961], ["O", 0.1611, 0.2146, 0.0614], ["O", 0.2604, 0.1577, 0.2564], ["O", 0.8019, 0.9606, 0.5177], ["Sn", 0.0324, 0.4411, 0.5775], ["O", 0.1011, 0.0347, 0.1725], ["Si", 0.3365, 0.4287, 0.5961], ["O", 0.3805, 0.7898, 0.5609], ["O", 0.2176, 0.4329, 0.0719], ["Si", 0.5499, 0.3006, 0.6809], ["O", 0.6248, 0.9151, 0.1558], ["O", 0.8401, 0.5337, 0.8503], ["O", 0.4839, 0.3267, 0.9809], ["Sn", 0.9608, 0.9297, 0.8358], ["Sn", 0.3982, 0.6403, 0.4963], ["Si", 0.1416, 0.162, 0.1829], ["Si", 0.8518, 0.6457, 0.1076], ["O", 0.7066, 0.2905, 0.9999], ["O", 0.1054, 0.51, 0.8849], ["O", 0.4212, 0.5678, 0.0547], ["Sn", 0.6918, 0.0864, 0.5219], ["O", 0.7143, 0.1954, 0.3967], ["Sn", 0.7956, 0.3234, 0.4832], ["Sn", 0.5803, 0.2814, 0.3041], ["O", 0.6716, 0.7768, 0.5121], ["O", 0.282, 0.7575, 0.9764], ["O", 0.2295, 0.8261, 0.2307], ["O", 0.4923, 0.9956, 0.9342], ["O", 0.5046, 0.7466, 0.9432], ["O", 0.5607, 0.5905, 0.4989], ["O", 0.2058, 0.419, 0.6642], ["O", 0.443, 0.2241, 0.3904], ["Sn", 0.9742, 0.6335, 0.8524], ["Si", 0.2138, 0.8225, 0.8719], ["O", 0.539, 0.1586, 0.2053], ["O", 0.0896, 0.4365, 0.2548], ["O", 0.3076, 0.8724, 0.7901], ["O", 0.6712, 0.4021, 0.393], ["O", 0.0372, 0.2292, 0.2493], ["Sn", 0.4621, 0.5807, 0.2235], ["O", 0.9482, 0.6349, 0.0158], ["Si", 0.1969, 0.496, 0.1941], ["Sn", 0.9444, 0.6514, 0.3925], ["O", 0.4002, 0.9194, 0.35], ["O", 0.9024, 0.7826, 0.8094], ["O", 0.9601, 0.3452, 0.4235], ["O", 0.5688, 0.4229, 0.2099], ["O", 0.0713, 0.2338, 0.8353], ["O", 0.8971, 0.0079, 0.9628], ["O", 0.0583, 0.2715, 0.628], ["Sn", 0.4102, 0.0753, 0.2633], ["O", 0.1172, 0.9167, 0.9062], ["O", 0.7605, 0.5414, 0.0847], ["Si", 0.9858, 0.3508, 0.2862], ["O", 0.0642, 0.547, 0.46], ["Sn", 0.3555, 0.4329, 0.9724], ["O", 0.35, 0.0688, 0.5176], ["O", 0.35, 0.5754, 0.8683], ["O", 0.3247, 0.4863, 0.2485], ["O", 0.8396, 0.9748, 0.192], ["O", 0.3224, 0.5748, 0.6398], ["Sn", 0.9762, 0.9648, 0.1015], ["Si", 0.3653, 0.8265, 0.2522], ["Sn", 0.9296, 0.2097, 0.7279], ["Si", 0.6852, 0.6379, 0.5236], ["O", 0.8058, 0.1902, 0.5964], ["Si", 0.783, 0.8407, 0.4618], ["O", 0.7606, 0.8343, 0.3284], ["O", 0.7242, 0.6084, 0.6498], ["O", 0.4417, 0.7536, 0.1589], ["O", 0.6161, 0.6328, 0.2583], ["O", 0.8986, 0.7677, 0.4969], ["O", 0.3238, 0.1312, 0.7531], ["Si", 0.1201, 0.7519, 0.208], ["O", 0.8662, 0.4162, 0.6043], ["O", 0.5728, 0.011, 0.4408], ["Sn", 0.4538, 0.9266, 0.5189], ["O", 0.8805, 0.6077, 0.2389], ["O", 0.1434, 0.7239, 0.8087]]}, "run_times": ["r²SCAN and HSE06 on the channel's crystal in our DFT code (8 atoms): 8 s on 16 vCPUs (Intel Xeon).", "melt, quench and vibrations of the glass with PET-MAD, 6 runs (111 atoms): 2,092 to 2,720 s each on 4 vCPUs (AMD EPYC).", "r²SCAN relaxation of the glass in our DFT code, 6 runs (111 atoms): 182 to 500 s each on 16 vCPUs (AMD EPYC, Intel Xeon).", "levels of the glass in our DFT code, once with HSE06 and twice with dielectric-dependent PBE0, 6 runs (111 atoms): 338 to 710 s each on 16 vCPUs (AMD EPYC, Intel Xeon).", "melt and quench of the insulator on the channel with PET-MAD, 10 runs (285 atoms): 977 to 1,738 s each on 16 vCPUs (AMD EPYC, Intel Xeon).", "r²SCAN relaxation of the stack in our DFT code, 10 runs (381 atoms): 234 to 699 s each on 16 vCPUs (Intel Xeon)."]}